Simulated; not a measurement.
{"formula": "SrPtAu2In", "space_group": "Imm2", "property": "electric field gradients and quadrupole couplings", "method": {"name": "r²SCAN", "program": "dft", "known_error": "These runs use's own PAW data, which differ from the ground state's."}, "notes": ["The gradients are for atoms at rest. Vzz is the tensor's principal value of largest size. A coupling is the size of eQVzz/h, for the isotope's tabulated quadrupole moment Q (Stone, IAEA, INDC(NDS)-0833, 2021). A site's number counts its element's sites in the structure's order.", "Spin–orbit coupling is left out, which can move the gradients at and beside Pt, Au and In. In our tests it moved some heavy elements' by next to nothing, and Bi's in Bi₂Se₃ by over half.", "We haven't compared a gradient at Pt with measurement, so the known error doesn't cover it."], "caution": "Some of these results are doubtful; see the notes after them.", "structure": {"cell": {"a": 4.082, "b": 4.416, "c": 12.626}, "sites": [["Sr", "2a", 0, 0, 0], ["Pt", "2a", 0, 0, 0.4043], ["Au", "2a", 0, 0, 0.614], ["Au", "2b", 0, 0.5, 0.2725], ["In", "2b", 0, 0.5, 0.7584]], "relaxed_in": "r²SCAN", "starting_structure": "a calculated one from the Alexandria database"}, "values": {"sites": {"Sr": {"Vzz_1e21_V_per_m2": 5.81, "asymmetry": 0.03, "isotope": "87Sr", "quadrupole_coupling_size_MHz": 42.9, "highest_NQR_line_MHz": 7.14}, "Pt": {"Vzz_1e21_V_per_m2": 19.8, "asymmetry": 0.96}, "Au1": {"Vzz_1e21_V_per_m2": -24.7, "asymmetry": 0.19, "Vzz_axis": "along c (towards a neighbouring Pt)", "isotope": "197Au", "quadrupole_coupling_size_MHz": 326, "highest_NQR_line_MHz": 164}, "Au2": {"Vzz_1e21_V_per_m2": -8.7, "asymmetry": 0.88, "Vzz_axis": "along b", "isotope": "197Au", "quadrupole_coupling_size_MHz": 115, "highest_NQR_line_MHz": 64.6}, "In": {"Vzz_1e21_V_per_m2": 4.14, "asymmetry": 0.13, "isotope": "115In", "quadrupole_coupling_size_MHz": 77.3, "highest_NQR_line_MHz": 12.9}}}, "ground_state": {"method": "r²SCAN", "program": "dft", "energy_above_hull_meV_per_atom": 98, "magnetic_order": "none"}, "notes_on_the_results": {"notes": ["By Löwdin's projections in the DFT code, Au1's d orbitals hold 9.68 electrons, and dxy + dx²−y² − (dxz + dyz)/2 − dz² is +0.04, with z along the axis of Vzz; Au2's d orbitals hold 9.71 electrons, and dxy + dx²−y² − (dxz + dyz)/2 − dz² is +0.03, with z along the axis of Vzz. These counts move charge from anions to cations, so they compare only between sites with like neighbours, and to about 0.03 electron. A positive imbalance makes Vzz more positive, but uneven p orbitals, which aren't counted, often outweigh it.", "The gradient at Pt is what is left of large parts that cancel.", "The gradient at Au1 and Au2 is less sure than the known error says. Those of linear gold(I) were 11 to 38% too small, and those of square-planar gold(III) up to 1.9 mm/s off, most of all where the measured one is near zero.", "At Sr, Pt and In, a coarser mesh of k-points may change the gradient by up to a quarter, or by 0.04 × 10²¹ V/m² where it is small.", "Where the asymmetry is near 1, Vzz's sign and axis say little."]}, "run_times": {"this_property": ["r²SCAN single point with electric field gradients (5 atoms, 3,840 k-points): 5.6 min on 4 vCPUs (Intel Xeon).", "r²SCAN single point with electric field gradients on a coarser k-mesh as a check (5 atoms, 1,875 k-points): 46 s on 4 vCPUs (Intel Xeon).", "r²SCAN single point (5 atoms, 768 k-points): 37 s on 4 vCPUs (AMD EPYC).", "Together these used 28 vCPU-minutes."]}}